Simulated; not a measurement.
{"stack_from_the_bottom_up": "Cu(111) | about 5 Å of melt-quenched TiN | Cu(111)", "subject": "The electrical resistance and the adhesion of a thin melt-quenched film between two conductors, as at the floor of a via in a chip's wiring.", "series": ["Conductors on both sides of about 5 Å of melt-quenched TiN (what changes is the conductor)", "Films of melt-quenched TiN between two crystals of Cu(111) (what changes is the film's thickness)"], "method": {"structure": "Plane-wave PAW r²SCAN in our DFT code, at 0 K, with a smooth cutoff centred on 510 eV and no spin–orbit coupling. The slab has 176 atoms and 78 Å², with vacuum beyond it and a dipole correction. Its crystals share one plane lattice, at which each bulk was relaxed along the normal. Each lead's outer planes keep that bulk's spacing, and the upper ones move as one block. The rest was relaxed with 10 k-points in the plane and 0.2 eV of Gaussian smearing, without spin.", "search": "The film's atoms were placed at random and heated to 4750 K between frozen leads, at a chosen density, on the learned potential PET-MAD-XS. It was cooled at once or within up to 7 ps (with every mass set to 40 u), and then briefly warmed to 700 K with the leads and its thickness free. Of 45 such quenches, PET-MAD picked the lowest that kept both leads whole and were nowhere much ordered, or else the least ordered. r²SCAN relaxed 3, which can order one further, and its lowest is given. So they're small samples of a very fast quench, chosen against order, and neither the film's lowest form nor a deposited film.", "resistance": "Landauer transmission at zero bias between two semi-infinite perfect crystals, from plane-wave PAW DFT in our DFT code, in r²SCAN, PBEsol and LAK (the meta-GGA of Lebeda, Aschebrock and Kümmel), all on one structure. The junction's potential comes from a slab of 316 atoms, with about 15 Å or more of each crystal, k-points that span 38 Å or more, a Gaussian smearing of 0.1 eV and no search for lower electronic states. Each crystal's potential comes from a bulk run of its own. The plane waves fade out smoothly around 510 eV in r²SCAN, 480 eV in PBEsol and 570 eV in LAK. The conductance per area, G, is averaged over the electrons' energies at 300 K, with the atoms at rest, and is summed over 74 inequivalent k-points in r²SCAN, on a fixed mesh of 12×12. With G₁ and G₂ the perfect crystals' ballistic conductances, the specific resistance is 1/G − (1/G₁ + 1/G₂)/2, a formula that takes the arriving electrons' directions to be randomised. 1 fΩ m² is 10⁻¹⁵ Ω m².", "adhesion": "The stack is parted at the weakest rigid cut that was found, which may run through the film, along one of its faces or just inside a lead. The rigid work of separation leaves each half's atoms as they were. The potentials ranked 101 partings, and r²SCAN their best. The relaxed work is the same cut's, and is lowered by any energy that the quenched film frees by rearranging, so that cut or another may relax to much less. The whole film is also parted rigidly from each lead, which strips off any of its light atoms that have bonded to that lead, and can leave one with no neighbour. Each half keeps the stack's plane lattice, and for the relaxed work was shaken and relaxed by r²SCAN, with no search for reconstructions. The energies are single points with 22 k-points and 0.15 eV of smearing, extrapolated to none, each with a search for lower electronic states, which tries other magnetic orders in r²SCAN only. PBEsol and RPBE use r²SCAN's structures, scaled evenly to their own mean volume of the two leads."}, "checks_and_errors": {"resistance": "This method missed its lab check. On sharp joins of 27 pairs of elemental metals, the main method differed from the resistances measured in cold, mostly sputtered multilayers by a factor of 1.8 on average, with 16 too high, and several off by over threefold. A magnet counted by a quarter of the sum of its two spins' resistances. Without the 4 pairs that mix most in those samples the mean factor was 1.6. Where two pairs' measurements differ by over 75%, it ordered them rightly 83% of the time. Through a layer of h-BN it was many orders of magnitude under the one measurement, whose transferred sheet may not have been in clean contact. We found no usable measurement for a conducting liner, a residue or a compound's join. As a second code, SIESTA with TBtrans repeated 88 of our smaller junctions in PBEsol, on the same structures and by the same formula. Of those, 53 had a liner or residue, and 81 were drawn at random. It gave no result on 2 more. It hadn't finished 2 more. Our DFT code's whole resistance differed from SIESTA's by a median 1.9%, and by at most 17%.", "adhesion": "Works of adhesion missed our lab check, on 12 similar pairs, nearly all with Cu. Clean cells at 0 K differed from the measurements, most of which were made hot, by 99% of their size on average (10 too high).", "our_tests_of_these_stacks": "In 12 stacks without a quenched film, longer leads with refined k-points moved the resistance by under 4%, but by 9% through graphene, and in eight denser k-points moved the work by under 1%. The other samples show how much the arrangement matters. No wider repeat or slower quench was tried.", "limits": "Each sample is one small periodic patch, whose atoms are at rest. Semilocal functionals can make an oxide or a nitride conduct too well."}, "layers_in_r²SCAN": {"lower Cu": {"crystal": "fcc", "surface_cells": 14, "principal_strains_in_the_plane_percent": [0.0, 0.0], "strain_along_the_normal_percent": 0.0}, "TiN": {"atoms": {"Ti": 18, "N": 18}, "atoms_per_nm2": 46.4, "range_of_their_heights_A": 4.37}, "upper Cu": {"crystal": "fcc", "surface_cells": 14, "principal_strains_in_the_plane_percent": [0.0, 0.0], "strain_along_the_normal_percent": 0.0, "least_angle_between_its_closest_rows_and_those_of_the_crystal_below_deg": 0, "orientation": "the lower lead's"}}, "resistance": {"by_method": {"r²SCAN": {"specific_resistance_fOhm_m2": 2.39, "conductance_per_fOhm_m2": 0.3045, "perfect_crystal's_ballistic_conductance_per_fOhm_m2": 1.12, "percent_of_channels_reflected": 72.7, "change_in_the_resistance_on_every_other_k_point_percent": 0.4}, "PBEsol": {"specific_resistance_fOhm_m2": 2.23, "conductance_per_fOhm_m2": 0.32, "perfect_crystal's_ballistic_conductance_per_fOhm_m2": 1.11, "percent_of_channels_reflected": 71.3, "change_in_the_resistance_on_every_other_k_point_percent": 0.5}, "LAK": {"specific_resistance_fOhm_m2": 2.48, "conductance_per_fOhm_m2": 0.2961, "perfect_crystal's_ballistic_conductance_per_fOhm_m2": 1.12, "percent_of_channels_reflected": 73.5, "change_in_the_resistance_on_every_other_k_point_percent": 0.4}}, "range_across_methods_as_percent_of_their_mean": 10.7, "what_it_adds_to_a_via_of_10_by_10_nm_in_r²SCAN_ohm": 23.9}, "adhesion": {"the weakest cut": {"rigid_work_of_separation_J_m2": {"r²SCAN": 1.71, "PBEsol": 1.89, "RPBE": 1.11}, "relaxed_work_of_separation_J_m2": {"r²SCAN": 1.26, "PBEsol": 1.52, "RPBE": 0.62}, "where": "The cut parts the whole film cleanly from the upper lead.", "work_functions_of_the_relaxed_faces_in_r²SCAN_eV": {"lower half": 4.1, "upper half": 4.85}}, "lower Cu | TiN": {"rigid_work_of_parting_the_whole_film_from_that_lead_J_m2": {"r²SCAN": 2.68, "PBEsol": 2.87, "RPBE": 2.03}}, "TiN | upper Cu": {"rigid_work_of_parting_the_whole_film_from_that_lead_J_m2": {"r²SCAN": 1.71, "PBEsol": 1.89, "RPBE": 1.11}}}, "other_samples": [{"r²SCAN_energy_over_the_given_form_J_m2": 0.152, "r²SCAN_specific_resistance_fOhm_m2": 2.48, "r²SCAN_rigid_work_of_separation_J_m2": 2.18, "r²SCAN_relaxed_work_of_separation_J_m2": 1.42, "notes": ["The film is disordered, apart from any layering.", "The cut parts the whole film cleanly from the lower lead.", "As the halves relaxed, 36 of the film's 36 atoms moved by over 0.5 Å, and the furthest went 1.7 Å."]}, {"upper_lead's_orientation": "turned by 180° about the normal from the given form's", "r²SCAN_energy_over_the_given_form_J_m2": 0.36, "r²SCAN_specific_resistance_fOhm_m2": 2.45, "r²SCAN_rigid_work_of_separation_J_m2": 2.07, "r²SCAN_relaxed_work_of_separation_J_m2": 1.63, "notes": ["The film is partly ordered.", "The cut parts the whole film cleanly from the upper lead.", "As the halves relaxed, none of the film's 36 atoms moved by over 0.5 Å, and the furthest went 0.2 Å."]}], "bonds_and_charges_in_r²SCAN": {"TiN": {"its_atoms": {"Ti": {"atoms": 18, "mean_bader_charge_e": 1.74}, "N": {"atoms": 18, "mean_bader_charge_e": -1.63}}, "their_neighbours": {"N-N": {"shortest_A": 2.52}, "N-Ti": {"shortest_A": 1.9, "within_2.59_A": {"for_each_atom": 4.3, "mean_A": 2.08}}, "N-Cu": {"shortest_A": 1.97, "within_2.44_A": {"for_each_atom": 0.7, "mean_A": 2.11}}, "Ti-N": {"shortest_A": 1.9, "within_2.59_A": {"for_each_atom": 4.3, "mean_A": 2.08}}, "Ti-Ti": {"shortest_A": 2.67, "within_3.48_A": {"for_each_atom": 7.2, "mean_A": 3.08}}, "Ti-Cu": {"shortest_A": 2.5, "within_3.32_A": {"for_each_atom": 3.1, "mean_A": 2.91}}}, "the_leads'_atoms_that_it_touches_beyond_that_range": {"Cu": {"atoms": 28, "mean_bader_charge_e": -0.07}}}, "the leads' deeper relaxed planes": {"lower Cu": {"Cu": {"atoms": 28, "mean_bader_charge_e": 0.0}}, "upper Cu": {"Cu": {"atoms": 28, "mean_bader_charge_e": 0.01}}}, "net_bader_charge_e_per_nm2": {"lower Cu": -2.7, "TiN": 2.5, "upper Cu": 0.2}}, "notes": ["The film is disordered, apart from any layering: in its most ordered slice of 16 heavy atoms, the strongest Bragg peak off the normal has 0.70 of a lattice's amplitude, against 0.61 for random places.", "Of its 18 N atoms, the lower lead bonds to 2 and the upper to 7. So its formula is only what was put in, and its own metal has less N to itself than in bulk TiN.", "As the halves relaxed, 36 of the film's 36 atoms moved by over 0.5 Å, and the furthest went 1.6 Å.", "r²SCAN found moments of up to 0.2 μB in the rigid lower half, counting the slab's far faces. The other methods' single points lost them, so those moments may be an artefact of r²SCAN."], "structure": {"about": "The relaxed slab. Its first 28 atoms and its next 28 are perfect crystal, which the lower and the upper lead continue.", "cell_A": [[8.7588, 0.0, 0.0], [2.1897, 8.8496, 0.0], [0.0, 0.0, 38.0]], "atoms_A": [["Cu", 5.839, 5.057, 8.564], ["Cu", 5.839, 7.585, 8.564], ["Cu", 3.65, 1.264, 8.564], ["Cu", 3.65, 3.793, 8.564], ["Cu", 3.65, 6.321, 8.564], ["Cu", 1.46, 0.0, 8.564], ["Cu", 1.46, 2.528, 8.564], ["Cu", 1.46, 5.057, 8.564], ["Cu", 10.219, 7.585, 8.564], ["Cu", 8.029, 1.264, 8.564], ["Cu", 8.029, 3.793, 8.564], ["Cu", 8.029, 6.321, 8.564], ["Cu", 5.839, 0.0, 8.564], ["Cu", 5.839, 2.528, 8.564], ["Cu", 5.109, 6.321, 6.5], ["Cu", 2.92, 0.0, 6.5], ["Cu", 2.92, 2.528, 6.5], ["Cu", 2.92, 5.057, 6.5], ["Cu", 2.92, 7.585, 6.5], ["Cu", 0.73, 1.264, 6.5], ["Cu", 9.489, 3.793, 6.5], ["Cu", 9.489, 6.321, 6.5], ["Cu", 7.299, 0.0, 6.5], ["Cu", 7.299, 2.528, 6.5], ["Cu", 7.299, 5.057, 6.5], ["Cu", 7.299, 7.585, 6.5], ["Cu", 5.109, 1.264, 6.5], ["Cu", 5.109, 3.793, 6.5], ["Cu", 6.03, 7.335, 28.384], ["Cu", 3.84, 1.013, 28.384], ["Cu", 3.84, 3.542, 28.384], ["Cu", 3.84, 6.07, 28.384], ["Cu", 3.84, 8.599, 28.384], ["Cu", 1.651, 2.278, 28.384], ["Cu", 1.651, 4.806, 28.384], ["Cu", 10.41, 7.335, 28.384], ["Cu", 8.22, 1.013, 28.384], ["Cu", 8.22, 3.542, 28.384], ["Cu", 8.22, 6.07, 28.384], ["Cu", 8.22, 8.599, 28.384], ["Cu", 6.03, 2.278, 28.384], ["Cu", 6.03, 4.806, 28.384], ["Cu", 6.76, 6.07, 30.449], ["Cu", 6.76, 8.599, 30.449], ["Cu", 4.57, 2.278, 30.449], ["Cu", 4.57, 4.806, 30.449], ["Cu", 4.57, 7.335, 30.449], ["Cu", 2.381, 1.013, 30.449], ["Cu", 2.381, 3.542, 30.449], ["Cu", 2.381, 6.07, 30.449], ["Cu", 2.381, 8.599, 30.449], ["Cu", 8.95, 2.278, 30.449], ["Cu", 8.95, 4.806, 30.449], ["Cu", 8.95, 7.335, 30.449], ["Cu", 6.76, 1.013, 30.449], ["Cu", 6.76, 3.542, 30.449], ["Cu", 7.937, 1.191, 14.693], ["Cu", 8.113, 3.779, 14.816], ["Cu", 8.069, 6.253, 14.825], ["Cu", 7.919, 8.787, 14.82], ["Cu", 5.82, 2.648, 14.741], ["Cu", 5.84, 5.142, 14.889], ["Cu", 5.706, 7.599, 14.751], ["Cu", 3.679, 1.371, 14.558], ["Cu", 3.661, 3.838, 14.794], ["Cu", 3.651, 6.287, 14.722], ["Cu", 1.47, 0.125, 14.864], ["Cu", 1.554, 2.57, 14.795], ["Cu", 1.502, 5.055, 14.671], ["Cu", 10.262, 7.551, 14.84], ["Cu", 7.3, 2.538, 12.671], ["Cu", 7.29, 5.042, 12.753], ["Cu", 7.283, 7.569, 12.726], ["Cu", 5.156, 1.265, 12.666], ["Cu", 5.102, 3.815, 12.702], ["Cu", 5.112, 6.317, 12.667], ["Cu", 2.911, 0.011, 12.659], ["Cu", 2.903, 2.572, 12.607], ["Cu", 2.921, 5.07, 12.635], ["Cu", 2.93, 7.601, 12.714], ["Cu", 0.721, 1.278, 12.71], ["Cu", 9.479, 3.79, 12.684], ["Cu", 9.48, 6.331, 12.679], ["Cu", 9.463, 8.816, 12.718], ["Cu", 6.568, 3.803, 10.629], ["Cu", 6.578, 6.323, 10.639], ["Cu", 4.385, 0.003, 10.622], ["Cu", 4.391, 2.531, 10.616], ["Cu", 4.383, 5.06, 10.609], ["Cu", 4.379, 7.589, 10.618], ["Cu", 2.183, 1.266, 10.614], ["Cu", 2.174, 3.811, 10.597], ["Cu", 2.184, 6.342, 10.62], ["Cu", -0.004, 0.005, 10.646], ["Cu", 8.76, 2.535, 10.617], ["Cu", 8.747, 5.066, 10.633], ["Cu", 8.753, 7.595, 10.629], ["Cu", 6.581, 1.267, 10.615], ["Cu", 1.581, 2.232, 22.11], ["Cu", 1.588, 4.757, 22.044], ["Cu", 10.385, 7.349, 22.041], ["Cu", 8.228, 1.032, 22.128], ["Cu", 8.217, 3.491, 22.512], ["Cu", 8.154, 6.048, 22.27], ["Cu", 8.179, 8.604, 22.052], ["Cu", 6.064, 2.224, 22.182], ["Cu", 6.116, 4.685, 22.374], ["Cu", 6.037, 7.322, 22.369], ["Cu", 3.782, 1.023, 22.035], ["Cu", 3.888, 3.597, 21.953], ["Cu", 3.941, 6.101, 22.192], ["Cu", 3.844, 8.564, 22.365], ["Cu", 2.403, 1.025, 24.251], ["Cu", 2.371, 3.539, 24.109], ["Cu", 2.37, 6.066, 24.124], ["Cu", 2.355, 8.569, 24.25], ["Cu", 8.99, 2.217, 24.342], ["Cu", 8.977, 4.83, 24.327], ["Cu", 8.947, 7.342, 24.188], ["Cu", 6.787, 1.001, 24.221], ["Cu", 6.746, 3.499, 24.406], ["Cu", 6.755, 6.05, 24.362], ["Cu", 6.77, 8.643, 24.233], ["Cu", 4.547, 2.298, 24.15], ["Cu", 4.548, 4.794, 24.233], ["Cu", 4.566, 7.314, 24.356], ["Cu", 5.312, 8.6, 26.335], ["Cu", 3.106, 2.286, 26.291], ["Cu", 3.087, 4.802, 26.27], ["Cu", 3.089, 7.314, 26.325], ["Cu", 0.937, 0.978, 26.341], ["Cu", 0.936, 3.533, 26.327], ["Cu", 9.687, 6.086, 26.319], ["Cu", 9.671, 8.591, 26.312], ["Cu", 7.498, 2.251, 26.362], ["Cu", 7.502, 4.798, 26.373], ["Cu", 7.497, 7.351, 26.321], ["Cu", 5.302, 1.034, 26.28], ["Cu", 5.263, 3.538, 26.336], ["Cu", 5.286, 6.051, 26.362], ["Ti", 8.824, 6.374, 19.748], ["Ti", 7.564, 0.402, 19.597], ["Ti", 7.499, 4.055, 17.449], ["N", 10.899, 8.741, 17.936], ["Ti", 1.279, 4.971, 17.16], ["Ti", 9.036, 1.61, 16.983], ["N", 3.236, 0.988, 20.04], ["N", 1.831, 7.409, 20.079], ["Ti", 2.839, 5.696, 19.788], ["Ti", 2.221, 2.717, 19.305], ["Ti", 4.215, 4.234, 17.4], ["N", 5.846, 5.056, 17.907], ["Ti", 3.327, 0.684, 16.969], ["Ti", 6.52, 6.822, 17.189], ["N", 9.363, 3.259, 17.978], ["Ti", 6.198, 8.092, 19.866], ["N", 1.252, 4.587, 20.015], ["Ti", 3.607, 8.632, 19.541], ["Ti", 5.916, 1.686, 17.244], ["N", 6.759, 2.366, 18.91], ["N", 7.346, 8.705, 16.727], ["Ti", 4.86, 2.156, 19.784], ["Ti", 8.389, 3.322, 19.952], ["N", 0.545, 1.564, 20.239], ["N", 7.35, 2.484, 16.19], ["N", 4.003, 2.303, 17.841], ["Ti", 5.616, 5.159, 19.868], ["N", 8.435, 6.041, 17.62], ["N", 4.625, 6.793, 20.323], ["Ti", 9.104, 7.903, 17.193], ["N", 2.946, 5.706, 17.785], ["N", 7.405, 5.155, 20.559], ["N", 5.016, 7.961, 18.038], ["N", 3.992, 3.912, 19.821], ["Ti", 3.366, 7.455, 17.017], ["N", 8.068, 8.297, 19.327]]}, "run_times": ["r²SCAN relaxation of a bulk crystal, in our DFT code (1 atoms): 4 s on 8 vCPUs (AMD EPYC).", "r²SCAN relaxation of the bulk crystals on their common plane lattice, in our DFT code (1 atoms): 8 s on 8 vCPUs (AMD EPYC).", "melting and quenching of the film with the learned potentials PET-MAD-XS and PET-MAD (176 atoms): 1,395 s on 16 vCPUs (AMD EPYC).", "r²SCAN relaxation of the stack, in our DFT code, 3 runs (176 atoms): 37 to 85 s each on one H200.", "r²SCAN single point, in our DFT code, 20 runs (70 to 176 atoms): 35 to 176 s each on one H200.", "search for the weakest rigid cut with the learned potentials PET-MAD-XS and PET-MAD, 3 runs (176 atoms): 138 to 173 s each on 16 vCPUs (AMD EPYC).", "r²SCAN relaxation of one of the parted halves, in our DFT code, 7 runs (70 to 106 atoms): 10 to 57 s each on one H200.", "PBEsol relaxation of a bulk crystal, in our DFT code (1 atoms): 6 s on 8 vCPUs (AMD EPYC).", "PBEsol single point, in our DFT code, 7 runs (70 to 176 atoms): 22 to 57 s each on one H200.", "RPBE relaxation of a bulk crystal, in our DFT code (1 atoms): 6 s on 8 vCPUs (AMD EPYC).", "RPBE single point, in our DFT code, 7 runs (70 to 176 atoms): 19 to 71 s each on one H200.", "r²SCAN transmission in our DFT code, 3 runs (316 atoms): 151 to 160 s each on one H200.", "PBEsol transmission in our DFT code (316 atoms): 147 s on one H200.", "LAK transmission in our DFT code (316 atoms): 198 s on one H200."]}